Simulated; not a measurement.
{"material": "amorphous Si₈₂Ta₁₃Mg₅ oxynitride with 39% N", "family": "silicate, aluminate and oxynitride glasses", "design": {"Al": 0, "Mg": 5, "Sr": 0, "La": 0, "Y": 0, "Sc": 0, "Ta": 13, "Ti": 0, "nitrogen": 39}, "nominal_atomic_percent": {"Si": 30.53, "Ta": 4.84, "Mg": 1.86, "O": 38.29, "N": 24.48}, "method": "A learned potential (a NEP fitted to r²SCAN) cooled 16 melts of about 400 atoms from 4144 K at 7 K/ps in LAMMPS. Anions were kept from pairing in the melts, and any percentage of N in the name is of the anions. The densities and neighbours are the potential's, at 300 K, over the 16 that stayed amorphous. The mean coordination counts the anions around a cation, which lie within 2.7 Å of Mg, 2.1 Å of Si and 2.6 Å of Ta, or 0.1 Å more for nitrogen. The neighbours are counted in the same way. The rest are means over small cells, which the potential quenched faster. r²SCAN in the DFT code relaxed the atoms without spin, in a cell whose volume the potential had set, and HSE06 was run on the result. A gap lies between a cell's highest filled and lowest empty levels at Γ, so tail and defect states count. The formation energy is from the elements' crystals and O₂ and N₂ molecules, with no correction. The quench is many orders of magnitude faster than any real melt's, and the glass has no hydrogen or pores, so a deposited film may be denser or lighter. This composition may crystallise, unmix or lose nitrogen when it is really melted.", "check_against_measurements": {"summary": "This method's density was compared with 56 measurements on bulk silicate, aluminate and oxynitride glasses, of which 23 were new after the potential's last refit. It was 4% low on average and 11% low at worst, in the only glass with Ta, and a change between two glasses was off by 3.7% (root mean square). Only one glass had Ti, and every one with nitrogen also had Mg, Sr, Sc, Y or La. The number density is the same quantity over the known mean mass, so it has the same errors. No deposited film was compared, and nor was any gap, formation energy or coordination number.", "properties": {"density": {"bar": "met", "least_change_taken_as_resolved": "8%"}, "number density": {"bar": "met", "least_change_taken_as_resolved": "8%"}}}, "density_g_per_cm3": {"mean": 3.462, "standard_error": 0.012}, "atoms_per_nm3": {"mean": 76.281, "standard_error": 0.277}, "mean_coordination": {"mean": 4.159, "standard_error": 0.006}, "formation_energy_ev_per_atom": {"mean": -2.076, "standard_error": 0.008}, "r2scan_gap_ev": {"mean": 2.715, "standard_error": 0.145}, "hse06_gap_ev": {"mean": 3.677, "standard_error": 0.149}, "each_glass_density_g_per_cm3": [3.561, 3.492, 3.44, 3.393, 3.421, 3.462, 3.449, 3.524, 3.426, 3.466, 3.473, 3.374, 3.455, 3.481, 3.439, 3.526], "neighbours": {"Mg": {"O": {"number": 2.832, "distance_angstrom": 2.131}, "N": {"number": 1.807, "distance_angstrom": 2.203}}, "Si": {"O": {"number": 2.14, "distance_angstrom": 1.639}, "N": {"number": 1.862, "distance_angstrom": 1.735}}, "Ta": {"O": {"number": 2.346, "distance_angstrom": 1.982}, "N": {"number": 2.618, "distance_angstrom": 2.036}}}, "small_cells": {"asked": 6, "relaxed": 6, "with_hse06": 6, "whose_relaxation_ended_early": 0, "with_crystalline_order": 0}, "run_times": ["a learned potential's quench at 7 K/ps in LAMMPS, 4 melts to a run, 4 runs (397 to 403 atoms): 5,185 to 5,929 s each on 4 vCPUs (AMD EPYC).", "a learned potential's quench of 6 small cells in LAMMPS (81 atoms): 367 s on 4 vCPUs (AMD EPYC).", "r²SCAN relaxation, 6 runs (80 to 83 atoms): 25 to 115 s each on 16 vCPUs (AMD EPYC).", "r²SCAN single point, 6 runs (80 to 83 atoms): 6 to 18 s each on 16 vCPUs (AMD EPYC, Intel Xeon).", "HSE06 single point, 6 runs (80 to 83 atoms): 13 to 35 s each on 16 vCPUs (AMD EPYC, Intel Xeon)."]}